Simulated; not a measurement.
{"material": "amorphous P₀.₆Ho₀.₄O₂.₁ on GaN", "family": "amorphous insulators on GaN and silicon carbide", "design": {"channel": "GaN", "host": "P", "guest": "Ho", "share": 0.4, "nitrogen": 0}, "what": "one periodic stack of amorphous P₀.₆Ho₀.₄O₂.₁ and GaN(0001), with two interfaces", "formula": "Ga120Ho14H18N120O85P22", "method": "Quenched from the melt with the learned potential PET-MAD, and partly relaxed in r²SCAN (our DFT code) with the channel's inner planes held. The barriers use this stack's line-up, HSE06 edges for the channel, and dielectric-dependent PBE0 edges for the vibrating glass. The channel is two mirrored halves, whose backs are capped with hydrogen and face each other across a gap.", "check_against_measurements": {"summary": "Barriers for holes were compared with 18 photoemission values from three groups, mostly of simple oxides on GaN. A change of insulator within one group's values was 0.63 eV off, against 1.03 eV for predicting no change, but among the metal oxides alone it was hardly better than predicting no change. Barriers for electrons failed the same check (1.6 eV off, no better than no change), and oxynitrides, the interface's own dipole and the other properties are unchecked.", "properties": {"barrier for holes": {"bar": "missed, with an error in a change of 0.63 eV, where 0.5 was allowed and predicting no change gives 1.03", "least_change_taken_as_resolved": "0.65 eV"}}, "failed": {"barrier for electrons": "an error in a change of 1.63 eV, against a bar of 0.50 and 1.60 for predicting no change"}}, "known_limit": "Against 12 measured cases on GaN and SiC, ten of this method's conduction edges were within about 0.8 eV, as often high as low. MgO's was about 3 eV too low, and that of an oxide of Al and Ti 1.5 eV too high. So a change in the barrier for electrons between insulators was no better than predicting none. Where our DFT code holds a lanthanide's 4f shell in the core, it uses pslibrary's PAW files with an added f projector. That projector was set by agreement with VASP, so a repeat in VASP isn't wholly independent.", "caveats": ["The learned potential treated Ho as Y. DFT has Ho with its 4f shell in the core, so the edges leave out any 4f levels.", "By our own rule, a cell is partly crystallised if its cations' strongest Bragg peak is over half a perfect crystal's. Glassy ones have 0.15 to 0.4 of it, and some lie between.", "The hybrid's gaps of these glasses can miss those of real films by about 2 eV either way. Silica's is 9.9 eV against a measured 8.9 (Afanas'ev and Stesmans, 2000), and MgO's barriers on GaN are 2.3 eV for holes and 0.1 for electrons, against a measured 1.2 and 2.8 (Supardan and colleagues, 2019)."], "quench_ps": 13.8, "partly_crystallised": false, "strongest_bragg_peak_of_the_cations": 0.219, "barriers_ev": {"electrons": 3.468, "holes": 1.94}, "r2scan_gap_at_one_k_point_ev": 2.272, "largest_force_left_ev_angstrom": 0.095, "structure_from_learned_potential": {"lattice_angstrom": [[9.567, 5.524, 0.0], [-9.567, 5.524, 0.0], [0.0, 0.0, 48.075]], "sites_fractional": [["Ga", 0.9974, 0.5004, 0.5815], ["Ga", 0.1681, 0.839, 0.5842], ["Ga", 0.0001, 0.0022, 0.5845], ["Ga", 0.165, 0.3317, 0.5814], ["Ga", 0.3332, 0.6642, 0.5845], ["Ga", 0.3356, 0.1677, 0.5817], ["Ga", 0.4994, 0.5018, 0.5853], ["Ga", 0.6579, 0.8455, 0.5843], ["Ga", 0.5114, 0.9917, 0.5845], ["Ga", 0.6677, 0.3337, 0.5789], ["Ga", 0.8286, 0.665, 0.5854], ["Ga", 0.8316, 0.1694, 0.5837], ["N", 0.1661, 0.6696, 0.5722], ["N", 0.3411, 0.9993, 0.5716], ["N", 0.1668, 0.1636, 0.5696], ["N", 0.3333, 0.4991, 0.5701], ["N", 0.4887, 0.8233, 0.5673], ["N", 0.5006, 0.3362, 0.5699], ["N", 0.665, 0.6748, 0.5727], ["N", 0.8342, 0.004, 0.5711], ["N", 0.6656, 0.1641, 0.5695], ["N", 0.8326, 0.5048, 0.5687], ["N", 0.9986, 0.833, 0.5716], ["N", 0.9971, 0.3332, 0.5692], ["Ga", 0.1679, 0.6677, 0.5302], ["Ga", 0.3351, 0.9992, 0.5302], ["Ga", 0.1661, 0.1658, 0.5293], ["Ga", 0.3342, 0.5008, 0.5298], ["Ga", 0.4987, 0.8319, 0.5285], ["Ga", 0.4995, 0.3343, 0.5292], ["Ga", 0.6662, 0.6681, 0.5309], ["Ga", 0.8333, 0.0004, 0.5301], ["Ga", 0.6664, 0.165, 0.5291], ["Ga", 0.834, 0.5019, 0.5288], ["Ga", 0.9994, 0.833, 0.5303], ["Ga", 0.9992, 0.3328, 0.5291], ["N", 0.0, 0.5, 0.5163], ["N", 0.1667, 0.8333, 0.5163], ["N", 0.0, 0.0, 0.5163], ["N", 0.1667, 0.3333, 0.5163], ["N", 0.3333, 0.6667, 0.5163], ["N", 0.3333, 0.1667, 0.5163], ["N", 0.5, 0.5, 0.5163], ["N", 0.6667, 0.8333, 0.5163], ["N", 0.5, 0.0, 0.5163], ["N", 0.6667, 0.3333, 0.5163], ["N", 0.8333, 0.6667, 0.5163], ["N", 0.8333, 0.1667, 0.5163], ["Ga", 0.0, 0.5, 0.4756], ["Ga", 0.1667, 0.8333, 0.4756], ["Ga", 0.0, 0.0, 0.4756], ["Ga", 0.1667, 0.3333, 0.4756], ["Ga", 0.3333, 0.6667, 0.4756], ["Ga", 0.3333, 0.1667, 0.4756], ["Ga", 0.5, 0.5, 0.4756], ["Ga", 0.6667, 0.8333, 0.4756], ["Ga", 0.5, 0.0, 0.4756], ["Ga", 0.6667, 0.3333, 0.4756], ["Ga", 0.8333, 0.6667, 0.4756], ["Ga", 0.8333, 0.1667, 0.4756], ["N", 0.1667, 0.6667, 0.4623], ["N", 0.3333, 1.0, 0.4623], ["N", 0.1667, 0.1667, 0.4623], ["N", 0.3333, 0.5, 0.4623], ["N", 0.5, 0.8333, 0.4623], ["N", 0.5, 0.3333, 0.4623], ["N", 0.6667, 0.6667, 0.4623], ["N", 0.8333, 1.0, 0.4623], ["N", 0.6667, 0.1667, 0.4623], ["N", 0.8333, 0.5, 0.4623], ["N", 0.0, 0.8333, 0.4623], ["N", 1.0, 0.3333, 0.4623], ["Ga", 0.1667, 0.6667, 0.4216], ["Ga", 0.3333, 1.0, 0.4216], ["Ga", 0.1667, 0.1667, 0.4216], ["Ga", 0.3333, 0.5, 0.4216], ["Ga", 0.5, 0.8333, 0.4216], ["Ga", 0.5, 0.3333, 0.4216], ["Ga", 0.6667, 0.6667, 0.4216], ["Ga", 0.8333, 1.0, 0.4216], ["Ga", 0.6667, 0.1667, 0.4216], ["Ga", 0.8333, 0.5, 0.4216], ["Ga", 0.0, 0.8333, 0.4216], ["Ga", 1.0, 0.3333, 0.4216], ["N", 0.0, 0.5, 0.4082], ["N", 0.1667, 0.8333, 0.4082], ["N", 0.0, 0.0, 0.4082], ["N", 0.1667, 0.3333, 0.4082], ["N", 0.3333, 0.6667, 0.4082], ["N", 0.3333, 0.1667, 0.4082], ["N", 0.5, 0.5, 0.4082], ["N", 0.6667, 0.8333, 0.4082], ["N", 0.5, 0.0, 0.4082], ["N", 0.6667, 0.3333, 0.4082], ["N", 0.8333, 0.6667, 0.4082], ["N", 0.8333, 0.1667, 0.4082], ["Ga", 0.0, 0.5, 0.3675], ["Ga", 0.1667, 0.8333, 0.3675], ["Ga", 0.0, 0.0, 0.3675], ["Ga", 0.1667, 0.3333, 0.3675], ["Ga", 0.3333, 0.6667, 0.3675], ["Ga", 0.3333, 0.1667, 0.3675], ["Ga", 0.5, 0.5, 0.3675], ["Ga", 0.6667, 0.8333, 0.3675], ["Ga", 0.5, 0.0, 0.3675], ["Ga", 0.6667, 0.3333, 0.3675], ["Ga", 0.8333, 0.6667, 0.3675], ["Ga", 0.8333, 0.1667, 0.3675], ["N", 0.1667, 0.6667, 0.3542], ["N", 0.3333, 1.0, 0.3542], ["N", 0.1667, 0.1667, 0.3542], ["N", 0.3333, 0.5, 0.3542], ["N", 0.5, 0.8333, 0.3542], ["N", 0.5, 0.3333, 0.3542], ["N", 0.6667, 0.6667, 0.3542], ["N", 0.8333, 1.0, 0.3542], ["N", 0.6667, 0.1667, 0.3542], ["N", 0.8333, 0.5, 0.3542], ["N", 0.0, 0.8333, 0.3542], ["N", 1.0, 0.3333, 0.3542], ["H", 0.3333, 1.0, 0.333], ["H", 0.1667, 0.1667, 0.333], ["H", 0.3333, 0.5, 0.333], ["H", 0.5, 0.8333, 0.333], ["H", 0.6667, 0.6667, 0.333], ["H", 0.6667, 0.1667, 0.333], ["H", 0.8333, 0.5, 0.333], ["H", 0.0, 0.8333, 0.333], ["H", 1.0, 0.3333, 0.333], ["Ga", 0.0018, 0.5026, 0.0022], ["Ga", 0.1718, 0.8354, 0.0016], ["Ga", 0.0027, 0.9974, 0.0005], ["Ga", 0.1726, 0.3345, 0.0024], ["Ga", 0.3356, 0.6671, 0.0018], ["Ga", 0.3324, 0.163, 0.001], ["Ga", 0.4995, 0.5001, 0.0021], ["Ga", 0.6698, 0.8338, 0.9966], ["Ga", 0.5003, 0.9972, 0.0004], ["Ga", 0.6647, 0.3302, 0.0016], ["Ga", 0.8388, 0.6641, 0.9988], ["Ga", 0.8401, 0.1697, 0.9978], ["N", 0.1695, 0.6683, 0.0141], ["N", 0.3371, 0.0006, 0.015], ["N", 0.1664, 0.1654, 0.0142], ["N", 0.3359, 0.5014, 0.0157], ["N", 0.5047, 0.8303, 0.0135], ["N", 0.497, 0.3317, 0.0137], ["N", 0.6725, 0.6665, 0.0116], ["N", 0.8364, 0.0019, 0.0117], ["N", 0.6728, 0.1669, 0.0127], ["N", 0.8318, 0.4983, 0.0139], ["N", 0.9992, 0.8282, 0.0137], ["N", 0.003, 0.3345, 0.0126], ["Ga", 0.1677, 0.6675, 0.0545], ["Ga", 0.3342, 0.0002, 0.0546], ["Ga", 0.1667, 0.1661, 0.0544], ["Ga", 0.3338, 0.5005, 0.0552], ["Ga", 0.5013, 0.833, 0.0537], ["Ga", 0.499, 0.3328, 0.0543], ["Ga", 0.6683, 0.6678, 0.0532], ["Ga", 0.8333, 0.0002, 0.053], ["Ga", 0.6678, 0.1663, 0.0536], ["Ga", 0.8327, 0.5004, 0.0543], ["Ga", 0.9995, 0.8322, 0.0541], ["Ga", 0.9996, 0.3326, 0.0539], ["N", 0.0, 0.5, 0.0673], ["N", 0.1667, 0.8333, 0.0673], ["N", 0.0, 0.0, 0.0673], ["N", 0.1667, 0.3333, 0.0673], ["N", 0.3333, 0.6667, 0.0673], ["N", 0.3333, 0.1667, 0.0673], ["N", 0.5, 0.5, 0.0673], ["N", 0.6667, 0.8333, 0.0673], ["N", 0.5, 0.0, 0.0673], ["N", 0.6667, 0.3333, 0.0673], ["N", 0.8333, 0.6667, 0.0673], ["N", 0.8333, 0.1667, 0.0673], ["Ga", 0.0, 0.5, 0.108], ["Ga", 0.1667, 0.8333, 0.108], ["Ga", 0.0, 0.0, 0.108], ["Ga", 0.1667, 0.3333, 0.108], ["Ga", 0.3333, 0.6667, 0.108], ["Ga", 0.3333, 0.1667, 0.108], ["Ga", 0.5, 0.5, 0.108], ["Ga", 0.6667, 0.8333, 0.108], ["Ga", 0.5, 0.0, 0.108], ["Ga", 0.6667, 0.3333, 0.108], ["Ga", 0.8333, 0.6667, 0.108], ["Ga", 0.8333, 0.1667, 0.108], ["N", 0.1667, 0.6667, 0.1214], ["N", 0.3333, 1.0, 0.1214], ["N", 0.1667, 0.1667, 0.1214], ["N", 0.3333, 0.5, 0.1214], ["N", 0.5, 0.8333, 0.1214], ["N", 0.5, 0.3333, 0.1214], ["N", 0.6667, 0.6667, 0.1214], ["N", 0.8333, 1.0, 0.1214], ["N", 0.6667, 0.1667, 0.1214], ["N", 0.8333, 0.5, 0.1214], ["N", 0.0, 0.8333, 0.1214], ["N", 1.0, 0.3333, 0.1214], ["Ga", 0.1667, 0.6667, 0.1621], ["Ga", 0.3333, 1.0, 0.1621], ["Ga", 0.1667, 0.1667, 0.1621], ["Ga", 0.3333, 0.5, 0.1621], ["Ga", 0.5, 0.8333, 0.1621], ["Ga", 0.5, 0.3333, 0.1621], ["Ga", 0.6667, 0.6667, 0.1621], ["Ga", 0.8333, 1.0, 0.1621], ["Ga", 0.6667, 0.1667, 0.1621], ["Ga", 0.8333, 0.5, 0.1621], ["Ga", 0.0, 0.8333, 0.1621], ["Ga", 1.0, 0.3333, 0.1621], ["N", 0.0, 0.5, 0.1754], ["N", 0.1667, 0.8333, 0.1754], ["N", 0.0, 0.0, 0.1754], ["N", 0.1667, 0.3333, 0.1754], ["N", 0.3333, 0.6667, 0.1754], ["N", 0.3333, 0.1667, 0.1754], ["N", 0.5, 0.5, 0.1754], ["N", 0.6667, 0.8333, 0.1754], ["N", 0.5, 0.0, 0.1754], ["N", 0.6667, 0.3333, 0.1754], ["N", 0.8333, 0.6667, 0.1754], ["N", 0.8333, 0.1667, 0.1754], ["Ga", 0.0, 0.5, 0.2161], ["Ga", 0.1667, 0.8333, 0.2161], ["Ga", 0.0, 0.0, 0.2161], ["Ga", 0.1667, 0.3333, 0.2161], ["Ga", 0.3333, 0.6667, 0.2161], ["Ga", 0.3333, 0.1667, 0.2161], ["Ga", 0.5, 0.5, 0.2161], ["Ga", 0.6667, 0.8333, 0.2161], ["Ga", 0.5, 0.0, 0.2161], ["Ga", 0.6667, 0.3333, 0.2161], ["Ga", 0.8333, 0.6667, 0.2161], ["Ga", 0.8333, 0.1667, 0.2161], ["N", 0.1667, 0.6667, 0.2294], ["N", 0.3333, 1.0, 0.2294], ["N", 0.1667, 0.1667, 0.2294], ["N", 0.3333, 0.5, 0.2294], ["N", 0.5, 0.8333, 0.2294], ["N", 0.5, 0.3333, 0.2294], ["N", 0.6667, 0.6667, 0.2294], ["N", 0.8333, 1.0, 0.2294], ["N", 0.6667, 0.1667, 0.2294], ["N", 0.8333, 0.5, 0.2294], ["N", 0.0, 0.8333, 0.2294], ["N", 1.0, 0.3333, 0.2294], ["H", 0.3333, 1.0, 0.2506], ["H", 0.1667, 0.1667, 0.2506], ["H", 0.3333, 0.5, 0.2506], ["H", 0.5, 0.8333, 0.2506], ["H", 0.6667, 0.6667, 0.2506], ["H", 0.6667, 0.1667, 0.2506], ["H", 0.8333, 0.5, 0.2506], ["H", 0.0, 0.8333, 0.2506], ["H", 1.0, 0.3333, 0.2506], ["O", 0.6395, 0.342, 0.9647], ["Ho", 0.6549, 0.6593, 0.9313], ["O", 0.5796, 0.878, 0.7924], ["O", 0.148, 0.78, 0.7759], ["O", 0.1562, 0.3291, 0.6186], ["O", 0.4845, 0.0907, 0.7704], ["O", 0.8117, 0.8784, 0.7895], ["O", 0.6895, 0.8341, 0.9592], ["O", 0.8561, 0.9569, 0.8724], ["O", 0.7942, 0.4745, 0.8316], ["O", 0.0971, 0.3972, 0.6669], ["O", 0.0269, 0.1522, 0.9257], ["P", 0.727, 0.3346, 0.8173], ["P", 0.3277, 0.5, 0.9528], ["O", 0.1779, 0.8603, 0.9636], ["O", 0.6061, 0.3176, 0.7972], ["O", 0.6014, 0.203, 0.9208], ["O", 0.2156, 0.3596, 0.9646], ["Ho", 0.8924, 0.2931, 0.7552], ["Ho", 0.9381, 0.8237, 0.6494], ["O", 0.6952, 0.297, 0.7499], ["P", 0.2079, 0.4369, 0.7944], ["O", 0.5626, 0.7847, 0.9117], ["P", 0.7583, 0.9166, 0.6789], ["O", 0.8551, 0.1804, 0.9573], ["O", 0.5797, 0.9748, 0.8835], ["P", 0.1471, 0.3424, 0.8531], ["P", 0.7362, 0.9743, 0.7936], ["Ho", 0.6455, 0.4548, 0.6496], ["O", 0.6859, 0.6013, 0.6832], ["O", 0.4816, 0.6462, 0.6765], ["O", 0.0298, 0.9191, 0.816], ["Ho", 0.3851, 0.8873, 0.7874], ["O", 0.8628, 0.6871, 0.7933], ["O", 0.2859, 0.7696, 0.6799], ["O", 0.5248, 0.5695, 0.7233], ["O", 0.9184, 0.9986, 0.6812], ["O", 0.9909, 0.5273, 0.965], ["O", 0.6648, 0.2108, 0.8368], ["P", 0.0902, 0.4223, 0.698], ["O", 0.2813, 0.1925, 0.7116], ["O", 0.1707, 0.8907, 0.6245], ["O", 0.8134, 0.4388, 0.9264], ["O", 0.7267, 0.8288, 0.6523], ["Ho", 0.0092, 0.1802, 0.6481], ["O", 0.3079, 0.6215, 0.9638], ["O", 0.425, 0.0002, 0.6371], ["O", 0.6823, 0.998, 0.6783], ["O", 0.7887, 0.762, 0.8364], ["O", 0.8503, 0.6458, 0.9561], ["Ho", 0.0881, 0.0693, 0.8904], ["Ho", 0.3427, 0.3906, 0.742], ["O", 0.824, 0.1623, 0.9071], ["P", 0.518, 0.8169, 0.8837], ["O", 0.2253, 0.4564, 0.7123], ["O", 0.8467, 0.2215, 0.6243], ["Ho", 0.9891, 0.5819, 0.8037], ["P", 0.1731, 0.99, 0.9525], ["O", 0.3646, 0.7416, 0.8792], ["O", 0.3327, 0.5098, 0.9215], ["O", 0.8464, 0.3416, 0.7986], ["P", 0.1435, 0.7157, 0.6922], ["P", 0.1587, 0.6953, 0.7515], ["O", 0.1457, 0.7673, 0.7235], ["P", 0.5616, 0.249, 0.7662], ["O", 0.0322, 0.3819, 0.9243], ["P", 0.6459, 0.3434, 0.9327], ["O", 0.0436, 0.7466, 0.677], ["Ho", 0.1836, 0.5746, 0.9032], ["Ho", 0.4899, 0.8466, 0.6509], ["O", 0.7938, 0.0755, 0.7697], ["P", 0.9444, 0.2262, 0.9286], ["P", 0.5905, 0.647, 0.697], ["O", 0.6959, 0.809, 0.7047], ["O", 0.3343, 0.1547, 0.6204], ["O", 0.2613, 0.0467, 0.6674], ["O", 0.0335, 0.547, 0.7548], ["O", 0.3067, 0.7212, 0.7525], ["O", 0.037, 0.6523, 0.9199], ["O", 0.4747, 0.5265, 0.9634], ["O", 0.469, 0.3033, 0.7563], ["O", 0.7841, 0.0337, 0.8222], ["O", 0.6982, 0.3323, 0.6171], ["P", 0.7563, 0.8045, 0.8656], ["O", 0.1976, 0.488, 0.8641], ["O", 0.0748, 0.7326, 0.8375], ["P", 0.8761, 0.8105, 0.8079], ["O", 0.8092, 0.3776, 0.6615], ["O", 0.5019, 0.9808, 0.9641], ["O", 0.7509, 0.7079, 0.8879], ["O", 0.2818, 0.9532, 0.8196], ["O", 0.1057, 0.3342, 0.7726], ["O", 0.4665, 0.2944, 0.6738], ["P", 0.3014, 0.023, 0.6367], ["P", 0.1448, 0.8898, 0.8348], ["O", 0.5892, 0.4339, 0.9219], ["O", 0.9668, 0.4813, 0.6197], ["O", 0.3577, 0.6691, 0.6227], ["O", 0.1724, 0.9903, 0.9213], ["O", 0.3006, 0.1262, 0.9635], ["O", 0.9627, 0.3045, 0.7117], ["O", 0.0663, 0.5534, 0.6979], ["O", 0.4938, 0.4782, 0.6233], ["O", 0.0361, 0.9797, 0.9638], ["O", 0.8188, 0.6464, 0.6236], ["Ho", 0.3188, 0.4796, 0.6457], ["O", 0.2262, 0.2532, 0.6653], ["P", 0.9289, 0.573, 0.9418], ["P", 0.3136, 0.2042, 0.6813], ["P", 0.8366, 0.3552, 0.632], ["O", 0.1743, 0.5479, 0.804], ["O", 0.1484, 0.9592, 0.8617], ["O", 0.9887, 0.263, 0.8542], ["O", 0.6022, 0.7817, 0.8603], ["Ho", 0.636, 0.0079, 0.9334], ["O", 0.6132, 0.9448, 0.612], ["Ho", 0.7733, 0.1291, 0.8607], ["O", 0.9903, 0.0063, 0.6227], ["O", 0.2059, 0.2636, 0.8686], ["O", 0.3534, 0.4892, 0.783], ["O", 0.1948, 0.3464, 0.8217]]}, "structure_after_r2scan": {"lattice_angstrom": [[9.567, 5.524, 0.0], [-9.567, 5.524, 0.0], [0.0, 0.0, 48.075]], "sites_fractional": [["Ga", 0.9966, 0.4988, 0.5818], ["Ga", 0.1665, 0.8374, 0.5845], ["Ga", 0.9987, 0.9995, 0.5851], ["Ga", 0.1643, 0.3298, 0.5815], ["Ga", 0.3329, 0.662, 0.5848], ["Ga", 0.3346, 0.1658, 0.5818], ["Ga", 0.4991, 0.4998, 0.5852], ["Ga", 0.6567, 0.8441, 0.5845], ["Ga", 0.5089, 0.9896, 0.5852], ["Ga", 0.667, 0.3315, 0.5791], ["Ga", 0.8277, 0.6641, 0.5852], ["Ga", 0.8307, 0.1673, 0.5838], ["N", 0.1655, 0.6681, 0.5724], ["N", 0.3393, 0.9974, 0.5715], ["N", 0.1656, 0.1614, 0.5698], ["N", 0.3327, 0.497, 0.5701], ["N", 0.4875, 0.8221, 0.5674], ["N", 0.5001, 0.334, 0.5699], ["N", 0.6639, 0.6734, 0.5725], ["N", 0.8334, 0.0025, 0.5712], ["N", 0.6646, 0.1619, 0.5697], ["N", 0.8319, 0.503, 0.5688], ["N", 0.9978, 0.8316, 0.5716], ["N", 0.9965, 0.332, 0.5693], ["Ga", 0.1679, 0.6677, 0.5304], ["Ga", 0.335, 0.9989, 0.5303], ["Ga", 0.1659, 0.1655, 0.5295], ["Ga", 0.3341, 0.5007, 0.5299], ["Ga", 0.4984, 0.8318, 0.5286], ["Ga", 0.4994, 0.3342, 0.5293], ["Ga", 0.666, 0.6681, 0.5309], ["Ga", 0.8334, 0.0002, 0.5302], ["Ga", 0.6662, 0.1645, 0.5292], ["Ga", 0.8339, 0.5018, 0.5289], ["Ga", 0.9994, 0.833, 0.5304], ["Ga", 0.9992, 0.3327, 0.5292], ["N", 0.0, 0.5, 0.5163], ["N", 0.1667, 0.8333, 0.5163], ["N", 0.0, 0.0, 0.5163], ["N", 0.1667, 0.3333, 0.5163], ["N", 0.3333, 0.6667, 0.5163], ["N", 0.3333, 0.1667, 0.5163], ["N", 0.5, 0.5, 0.5163], ["N", 0.6667, 0.8333, 0.5163], ["N", 0.5, 0.0, 0.5163], ["N", 0.6667, 0.3333, 0.5163], ["N", 0.8333, 0.6667, 0.5163], ["N", 0.8333, 0.1667, 0.5163], ["Ga", 0.0, 0.5, 0.4756], ["Ga", 0.1667, 0.8333, 0.4756], ["Ga", 0.0, 0.0, 0.4756], ["Ga", 0.1667, 0.3333, 0.4756], ["Ga", 0.3333, 0.6667, 0.4756], ["Ga", 0.3333, 0.1667, 0.4756], ["Ga", 0.5, 0.5, 0.4756], ["Ga", 0.6667, 0.8333, 0.4756], ["Ga", 0.5, 0.0, 0.4756], ["Ga", 0.6667, 0.3333, 0.4756], ["Ga", 0.8333, 0.6667, 0.4756], ["Ga", 0.8333, 0.1667, 0.4756], ["N", 0.1667, 0.6667, 0.4623], ["N", 0.3333, 1.0, 0.4623], ["N", 0.1667, 0.1667, 0.4623], ["N", 0.3333, 0.5, 0.4623], ["N", 0.5, 0.8333, 0.4623], ["N", 0.5, 0.3333, 0.4623], ["N", 0.6667, 0.6667, 0.4623], ["N", 0.8333, 1.0, 0.4623], ["N", 0.6667, 0.1667, 0.4623], ["N", 0.8333, 0.5, 0.4623], ["N", 0.0, 0.8333, 0.4623], ["N", 1.0, 0.3333, 0.4623], ["Ga", 0.1667, 0.6667, 0.4216], ["Ga", 0.3333, 1.0, 0.4216], ["Ga", 0.1667, 0.1667, 0.4216], ["Ga", 0.3333, 0.5, 0.4216], ["Ga", 0.5, 0.8333, 0.4216], ["Ga", 0.5, 0.3333, 0.4216], ["Ga", 0.6667, 0.6667, 0.4216], ["Ga", 0.8333, 1.0, 0.4216], ["Ga", 0.6667, 0.1667, 0.4216], ["Ga", 0.8333, 0.5, 0.4216], ["Ga", 0.0, 0.8333, 0.4216], ["Ga", 1.0, 0.3333, 0.4216], ["N", 0.0, 0.5, 0.4082], ["N", 0.1667, 0.8333, 0.4082], ["N", 0.0, 0.0, 0.4082], ["N", 0.1667, 0.3333, 0.4082], ["N", 0.3333, 0.6667, 0.4082], ["N", 0.3333, 0.1667, 0.4082], ["N", 0.5, 0.5, 0.4082], ["N", 0.6667, 0.8333, 0.4082], ["N", 0.5, 0.0, 0.4082], ["N", 0.6667, 0.3333, 0.4082], ["N", 0.8333, 0.6667, 0.4082], ["N", 0.8333, 0.1667, 0.4082], ["Ga", 0.0, 0.5, 0.3675], ["Ga", 0.1667, 0.8333, 0.3675], ["Ga", 0.0, 0.0, 0.3675], ["Ga", 0.1667, 0.3333, 0.3675], ["Ga", 0.3333, 0.6667, 0.3675], ["Ga", 0.3333, 0.1667, 0.3675], ["Ga", 0.5, 0.5, 0.3675], ["Ga", 0.6667, 0.8333, 0.3675], ["Ga", 0.5, 0.0, 0.3675], ["Ga", 0.6667, 0.3333, 0.3675], ["Ga", 0.8333, 0.6667, 0.3675], ["Ga", 0.8333, 0.1667, 0.3675], ["N", 0.1667, 0.6667, 0.3542], ["N", 0.3333, 1.0, 0.3542], ["N", 0.1667, 0.1667, 0.3542], ["N", 0.3333, 0.5, 0.3542], ["N", 0.5, 0.8333, 0.3542], ["N", 0.5, 0.3333, 0.3542], ["N", 0.6667, 0.6667, 0.3542], ["N", 0.8333, 1.0, 0.3542], ["N", 0.6667, 0.1667, 0.3542], ["N", 0.8333, 0.5, 0.3542], ["N", 0.0, 0.8333, 0.3542], ["N", 1.0, 0.3333, 0.3542], ["H", 0.3333, 1.0, 0.333], ["H", 0.1667, 0.1667, 0.333], ["H", 0.3333, 0.5, 0.333], ["H", 0.5, 0.8333, 0.333], ["H", 0.6667, 0.6667, 0.333], ["H", 0.6667, 0.1667, 0.333], ["H", 0.8333, 0.5, 0.333], ["H", 0.0, 0.8333, 0.333], ["H", 1.0, 0.3333, 0.333], ["Ga", 0.0022, 0.5048, 0.002], ["Ga", 0.1716, 0.838, 1.0], ["Ga", 0.0024, 0.9991, 0.0001], ["Ga", 0.1732, 0.3356, 0.0019], ["Ga", 0.3355, 0.6685, 0.0019], ["Ga", 0.3329, 0.1646, 0.0004], ["Ga", 0.4998, 0.5013, 0.0016], ["Ga", 0.6701, 0.8344, 0.9966], ["Ga", 0.501, 0.998, 0.9999], ["Ga", 0.6639, 0.3317, 0.0015], ["Ga", 0.8377, 0.6655, 0.9984], ["Ga", 0.8395, 0.1702, 0.9973], ["N", 0.17, 0.6717, 0.0138], ["N", 0.3371, 0.0016, 0.0143], ["N", 0.1669, 0.1669, 0.014], ["N", 0.336, 0.5024, 0.0155], ["N", 0.505, 0.8315, 0.0134], ["N", 0.4964, 0.3328, 0.0137], ["N", 0.672, 0.6665, 0.0119], ["N", 0.8367, 0.0037, 0.0116], ["N", 0.6732, 0.1687, 0.0124], ["N", 0.8317, 0.4995, 0.0136], ["N", 0.9996, 0.8299, 0.0132], ["N", 0.0033, 0.3362, 0.012], ["Ga", 0.1678, 0.6685, 0.0543], ["Ga", 0.334, 0.0001, 0.0541], ["Ga", 0.1668, 0.1664, 0.0542], ["Ga", 0.3338, 0.5005, 0.0551], ["Ga", 0.5014, 0.8332, 0.0536], ["Ga", 0.4986, 0.3329, 0.0542], ["Ga", 0.6682, 0.6676, 0.0531], ["Ga", 0.8334, 0.0005, 0.0529], ["Ga", 0.6678, 0.1665, 0.0534], ["Ga", 0.8326, 0.5007, 0.0541], ["Ga", 0.9997, 0.8324, 0.0537], ["Ga", 0.9997, 0.3328, 0.0536], ["N", 0.0, 0.5, 0.0673], ["N", 0.1667, 0.8333, 0.0673], ["N", 0.0, 0.0, 0.0673], ["N", 0.1667, 0.3333, 0.0673], ["N", 0.3333, 0.6667, 0.0673], ["N", 0.3333, 0.1667, 0.0673], ["N", 0.5, 0.5, 0.0673], ["N", 0.6667, 0.8333, 0.0673], ["N", 0.5, 0.0, 0.0673], ["N", 0.6667, 0.3333, 0.0673], ["N", 0.8333, 0.6667, 0.0673], ["N", 0.8333, 0.1667, 0.0673], ["Ga", 0.0, 0.5, 0.108], ["Ga", 0.1667, 0.8333, 0.108], ["Ga", 0.0, 0.0, 0.108], ["Ga", 0.1667, 0.3333, 0.108], ["Ga", 0.3333, 0.6667, 0.108], ["Ga", 0.3333, 0.1667, 0.108], ["Ga", 0.5, 0.5, 0.108], ["Ga", 0.6667, 0.8333, 0.108], ["Ga", 0.5, 0.0, 0.108], ["Ga", 0.6667, 0.3333, 0.108], ["Ga", 0.8333, 0.6667, 0.108], ["Ga", 0.8333, 0.1667, 0.108], ["N", 0.1667, 0.6667, 0.1214], ["N", 0.3333, 1.0, 0.1214], ["N", 0.1667, 0.1667, 0.1214], ["N", 0.3333, 0.5, 0.1214], ["N", 0.5, 0.8333, 0.1214], ["N", 0.5, 0.3333, 0.1214], ["N", 0.6667, 0.6667, 0.1214], ["N", 0.8333, 1.0, 0.1214], ["N", 0.6667, 0.1667, 0.1214], ["N", 0.8333, 0.5, 0.1214], ["N", 0.0, 0.8333, 0.1214], ["N", 1.0, 0.3333, 0.1214], ["Ga", 0.1667, 0.6667, 0.1621], ["Ga", 0.3333, 1.0, 0.1621], ["Ga", 0.1667, 0.1667, 0.1621], ["Ga", 0.3333, 0.5, 0.1621], ["Ga", 0.5, 0.8333, 0.1621], ["Ga", 0.5, 0.3333, 0.1621], ["Ga", 0.6667, 0.6667, 0.1621], ["Ga", 0.8333, 1.0, 0.1621], ["Ga", 0.6667, 0.1667, 0.1621], ["Ga", 0.8333, 0.5, 0.1621], ["Ga", 0.0, 0.8333, 0.1621], ["Ga", 1.0, 0.3333, 0.1621], ["N", 0.0, 0.5, 0.1754], ["N", 0.1667, 0.8333, 0.1754], ["N", 0.0, 0.0, 0.1754], ["N", 0.1667, 0.3333, 0.1754], ["N", 0.3333, 0.6667, 0.1754], ["N", 0.3333, 0.1667, 0.1754], ["N", 0.5, 0.5, 0.1754], ["N", 0.6667, 0.8333, 0.1754], ["N", 0.5, 0.0, 0.1754], ["N", 0.6667, 0.3333, 0.1754], ["N", 0.8333, 0.6667, 0.1754], ["N", 0.8333, 0.1667, 0.1754], ["Ga", 0.0, 0.5, 0.2161], ["Ga", 0.1667, 0.8333, 0.2161], ["Ga", 0.0, 0.0, 0.2161], ["Ga", 0.1667, 0.3333, 0.2161], ["Ga", 0.3333, 0.6667, 0.2161], ["Ga", 0.3333, 0.1667, 0.2161], ["Ga", 0.5, 0.5, 0.2161], ["Ga", 0.6667, 0.8333, 0.2161], ["Ga", 0.5, 0.0, 0.2161], ["Ga", 0.6667, 0.3333, 0.2161], ["Ga", 0.8333, 0.6667, 0.2161], ["Ga", 0.8333, 0.1667, 0.2161], ["N", 0.1667, 0.6667, 0.2294], ["N", 0.3333, 1.0, 0.2294], ["N", 0.1667, 0.1667, 0.2294], ["N", 0.3333, 0.5, 0.2294], ["N", 0.5, 0.8333, 0.2294], ["N", 0.5, 0.3333, 0.2294], ["N", 0.6667, 0.6667, 0.2294], ["N", 0.8333, 1.0, 0.2294], ["N", 0.6667, 0.1667, 0.2294], ["N", 0.8333, 0.5, 0.2294], ["N", 0.0, 0.8333, 0.2294], ["N", 1.0, 0.3333, 0.2294], ["H", 0.3333, 1.0, 0.2506], ["H", 0.1667, 0.1667, 0.2506], ["H", 0.3333, 0.5, 0.2506], ["H", 0.5, 0.8333, 0.2506], ["H", 0.6667, 0.6667, 0.2506], ["H", 0.6667, 0.1667, 0.2506], ["H", 0.8333, 0.5, 0.2506], ["H", 0.0, 0.8333, 0.2506], ["H", 1.0, 0.3333, 0.2506], ["O", 0.6295, 0.3468, 0.9651], ["Ho", 0.655, 0.6642, 0.9311], ["O", 0.57, 0.8761, 0.7907], ["O", 0.1397, 0.7824, 0.7739], ["O", 0.157, 0.326, 0.6187], ["O", 0.4768, 0.0825, 0.7683], ["O", 0.7996, 0.8732, 0.789], ["O", 0.6939, 0.8298, 0.9597], ["O", 0.8577, 0.9544, 0.8729], ["O", 0.7925, 0.4869, 0.8293], ["O", 0.1001, 0.3907, 0.6676], ["O", 0.0265, 0.1593, 0.9235], ["P", 0.7359, 0.3404, 0.8189], ["P", 0.3283, 0.5053, 0.9525], ["O", 0.1759, 0.8703, 0.9621], ["O", 0.6014, 0.2897, 0.8], ["O", 0.599, 0.2072, 0.9215], ["O", 0.2167, 0.3636, 0.9641], ["Ho", 0.8924, 0.2942, 0.7565], ["Ho", 0.9231, 0.8161, 0.6506], ["O", 0.6958, 0.2951, 0.7517], ["P", 0.2085, 0.4499, 0.795], ["O", 0.5706, 0.7964, 0.9118], ["P", 0.7505, 0.9211, 0.6791], ["O", 0.8524, 0.1804, 0.9564], ["O", 0.5825, 0.9755, 0.8812], ["P", 0.1578, 0.3485, 0.8548], ["P", 0.7265, 0.9707, 0.7927], ["Ho", 0.6486, 0.4543, 0.649], ["O", 0.7022, 0.6167, 0.6801], ["O", 0.4831, 0.6389, 0.6756], ["O", 0.0257, 0.9271, 0.8133], ["Ho", 0.3747, 0.881, 0.7858], ["O", 0.862, 0.6905, 0.792], ["O", 0.2838, 0.7704, 0.6786], ["O", 0.5384, 0.5612, 0.721], ["O", 0.9102, 0.0034, 0.6815], ["O", 0.9995, 0.5452, 0.9653], ["O", 0.6963, 0.2333, 0.8416], ["P", 0.0954, 0.4189, 0.6987], ["O", 0.2932, 0.1959, 0.7116], ["O", 0.1655, 0.8888, 0.6246], ["O", 0.8124, 0.4382, 0.9285], ["O", 0.7197, 0.8367, 0.652], ["Ho", 0.0108, 0.1777, 0.6481], ["O", 0.308, 0.6256, 0.964], ["O", 0.4205, 0.9911, 0.6344], ["O", 0.668, 0.9953, 0.6794], ["O", 0.7925, 0.7643, 0.8362], ["O", 0.8485, 0.6504, 0.9556], ["Ho", 0.1041, 0.0988, 0.8874], ["Ho", 0.3586, 0.394, 0.7414], ["O", 0.8269, 0.1777, 0.9062], ["P", 0.5224, 0.8176, 0.8832], ["O", 0.2315, 0.4514, 0.7125], ["O", 0.8475, 0.2185, 0.6246], ["Ho", 0.9898, 0.5907, 0.803], ["P", 0.1722, 0.0017, 0.9512], ["O", 0.3685, 0.7332, 0.8789], ["O", 0.3319, 0.5187, 0.9213], ["O", 0.8554, 0.35, 0.7998], ["P", 0.1403, 0.7121, 0.6908], ["P", 0.15, 0.6958, 0.75], ["O", 0.1362, 0.7653, 0.7215], ["P", 0.561, 0.2417, 0.7679], ["O", 0.0344, 0.3897, 0.9261], ["P", 0.644, 0.3488, 0.9332], ["O", 0.0373, 0.7353, 0.6746], ["Ho", 0.1798, 0.5785, 0.9036], ["Ho", 0.486, 0.8415, 0.6507], ["O", 0.7889, 0.0754, 0.7695], ["P", 0.9451, 0.2331, 0.9283], ["P", 0.5979, 0.6477, 0.6953], ["O", 0.6918, 0.8085, 0.7043], ["O", 0.3319, 0.1514, 0.6205], ["O", 0.272, 0.0462, 0.6676], ["O", 0.0267, 0.5475, 0.754], ["O", 0.2983, 0.7226, 0.7505], ["O", 0.032, 0.6539, 0.919], ["O", 0.4751, 0.5306, 0.9629], ["O", 0.4745, 0.3064, 0.7594], ["O", 0.7712, 0.0286, 0.8216], ["O", 0.698, 0.33, 0.6172], ["P", 0.7597, 0.8023, 0.8659], ["O", 0.1398, 0.4691, 0.865], ["O", 0.0709, 0.7458, 0.836], ["P", 0.8718, 0.8115, 0.8069], ["O", 0.8077, 0.3727, 0.6617], ["O", 0.5069, 0.9819, 0.9636], ["O", 0.752, 0.7038, 0.8879], ["O", 0.2775, 0.9595, 0.8163], ["O", 0.09, 0.3382, 0.7775], ["O", 0.4695, 0.3001, 0.6726], ["P", 0.2993, 0.0185, 0.6363], ["P", 0.1426, 0.9027, 0.8322], ["O", 0.5909, 0.4393, 0.9212], ["O", 0.9653, 0.4779, 0.6199], ["O", 0.3578, 0.6614, 0.6229], ["O", 0.1708, 0.0062, 0.9199], ["O", 0.3022, 0.1348, 0.9627], ["O", 0.968, 0.3055, 0.7131], ["O", 0.0746, 0.5518, 0.6977], ["O", 0.4947, 0.4738, 0.6231], ["O", 0.0369, 0.9927, 0.963], ["O", 0.8152, 0.6462, 0.6233], ["Ho", 0.3203, 0.4728, 0.6459], ["O", 0.2242, 0.2437, 0.6651], ["P", 0.9286, 0.5789, 0.9419], ["P", 0.3187, 0.2037, 0.681], ["P", 0.8358, 0.3513, 0.6323], ["O", 0.188, 0.5719, 0.8034], ["O", 0.1524, 0.9817, 0.8582], ["O", 0.0148, 0.2132, 0.8554], ["O", 0.605, 0.7782, 0.8605], ["Ho", 0.6342, 0.0234, 0.9311], ["O", 0.6104, 0.9408, 0.6122], ["Ho", 0.7892, 0.127, 0.8607], ["O", 0.9848, 0.9995, 0.6232], ["O", 0.2512, 0.3144, 0.8722], ["O", 0.3451, 0.4888, 0.7805], ["O", 0.2141, 0.3769, 0.8239]]}, "definitions": "The barrier for holes is the channel's valence edge less the insulator's, and that for electrons is the insulator's conduction edge less the channel's. By our own rule, the glass's valence edge passes over one filled level for every 20 anions, which in oxides usually puts it 0.2 to 0.7 eV under the highest, and with nitrogen can put it further. Its conduction edge passes over up to as many empty levels that are spread over fewer than ten atoms.", "run_times": ["r²SCAN and HSE06 on the channel's crystal in our DFT code (4 atoms): 11 s on 16 vCPUs (Intel Xeon).", "melt, quench and vibrations of the glass with PET-MAD, 6 runs (105 atoms): 837 to 3,979 s each on 4 vCPUs (AMD EPYC, Intel Xeon).", "r²SCAN relaxation of the glass in our DFT code, 6 runs (105 atoms): 219 to 714 s each on 16 vCPUs (Intel Xeon).", "levels of the glass in our DFT code, once with HSE06 and twice with dielectric-dependent PBE0, 6 runs (105 atoms): 305 to 453 s each on 16 vCPUs (Intel Xeon).", "melt and quench of the insulator on the channel with PET-MAD, 10 runs (289 atoms): 990 to 1,743 s each on 16 vCPUs (AMD EPYC, Intel Xeon).", "r²SCAN relaxation of the stack in our DFT code, 10 runs (379 atoms): 553 to 1,644 s each on 16 vCPUs (Intel Xeon)."]}